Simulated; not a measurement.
{"material": "Pd(001) on W₅Si₃(101) (W₅Si₃ structure)", "family": "metal films on ceramics with which they would react", "design": {"metal": "Pd(001)", "substrate": "W5Si3(101)"}, "interface": "Pd(001) on W₅Si₃(101) (W₅Si₃ structure)", "metal_structure": "fcc", "model": "A clean film on a clean face, at 0 K. It is strained to a common cell with at least six of its atoms to a layer, and never to a smaller one or a multiple of that, even where the two lattices match, so it usually meets the face at many different sites. The work of adhesion is the work to part them, or twice the metal's surface energy if that is less. The contact angle follows from it by the Young–Dupré equation.", "method": "r²SCAN+rVV10 with PAW at 450 eV, in the DFT code. The learned potential PET-MAD searched for the face's reconstruction and the film's placing, and DFT relaxed the lowest that it found, with the ceramic's lower half held and the film's outer layers rigid. There is no dipole correction. Each material's crystal and surface energy, and an insulator's band edges, were calculated once beforehand, and aren't among this design's timed runs.", "check_against_measurements": {"summary": "This method failed its check. On 45 pairs that would react, changes in the work of adhesion were 1.3 J/m² from those of liquid drops, mostly read at second hand, where 0.45 was allowed and predicting none gives 0.94. Under half of the large changes had the right sign. The drops' works were divided by 0.78, for temperature. A real drop lies on the products of its reaction, while this film lies on the unreacted crystal. The angle was not scored, and the height and any barrier are unchecked.", "properties": {}}, "warnings": ["To fit the cell, the film is strained by over 7% in one direction, far more than a thick film would hold. The work to part is that strained film's, while the metal's surface energy, which sets the contact angle and caps the work of adhesion, is the unstrained one."], "work_of_adhesion_J_per_m2": 4.2, "work_to_part_J_per_m2": 4.44, "work_to_part_before_sides_relax_J_per_m2": 4.89, "work_to_part_by_PET_MAD_J_per_m2": 3.75, "given_back_as_sides_relax_J_per_m2": {"film": 0.26, "ceramic": 0.18}, "contact_angle_degrees": 0, "metal_surface_energy_J_per_m2": 2.1, "ceramic_surface_energy_mean_of_both_faces_J_per_m2": 2.68, "first_layer_above_highest_ceramic_atom_angstrom": 1.78, "first_layer_to_nearest_ceramic_atom": {"Pd–W": {"least_angstrom": 2.37, "mean_angstrom": 2.7, "film_atoms": 14, "film_atoms_near_the_least": 8, "near_means_within_angstrom": 0.35}, "Pd–Si": {"least_angstrom": 2.26, "mean_angstrom": 2.69, "film_atoms": 14, "film_atoms_near_the_least": 9, "near_means_within_angstrom": 0.35}}, "in_the_top_angstrom_of_a_cell_of_the_bare_face": "4 W and 3 Si", "area_angstrom2": 103.6, "film_principal_strains": [0.0535, -0.0722], "angle_as_laid_between_film_shortest_in_plane_bond_and_face_shortest_repeat_degrees": 34.4, "k_mesh": [4, 2, 1], "crystals": ["W₅Si₃ is indexed in I4/mcm, with a = 9.601 Å, c = 4.930 Å, as DFT relaxed it. It started from the Materials Project's entry mp-31219, which PET-MAD relaxed first."], "structure_relaxed_by_PET_MAD": {"cell_angstrom": [[7.222, 0.0, 0.0], [-1.683, 14.346, 0.0], [0.0, 0.0, 26.249]], "elements": ["W", "W", "Si", "Si", "W", "W", "Si", "Si", "W", "W", "W", "W", "Si", "Si", "W", "W", "W", "W", "Si", "Si", "W", "W", "Si", "Si", "W", "W", "W", "W", "Si", "Si", "W", "W", "W", "W", "Si", "Si", "W", "W", "Si", "Si", "W", "W", "W", "W", "Si", "Si", "W", "W", "W", "W", "Si", "Si", "W", "W", "Si", "Si", "W", "W", "W", "W", "Si", "Si", "W", "W", "Pd", "Pd", "Pd", "Pd", "Pd", "Pd", "Pd", "Pd", "Pd", "Pd", "Pd", "Pd", "Pd", "Pd", "Pd", "Pd", "Pd", "Pd", "Pd", "Pd", "Pd", "Pd", "Pd", "Pd", "Pd", "Pd", "Pd", "Pd", "Pd", "Pd", "Pd", "Pd", "Pd", "Pd", "Pd", "Pd", "Pd", "Pd", "Pd", "Pd", "Pd", "Pd", "Pd", "Pd", "Pd", "Pd", "Pd", "Pd", "Pd", "Pd", "Pd", "Pd", "Pd", "Pd", "Pd", "Pd"], "positions_angstrom": [[3.711, 0.291, 5.5], [2.869, 7.464, 5.5], [0.559, 3.776, 5.663], [-0.282, 10.949, 5.663], [6.443, 1.521, 5.99], [5.602, 8.694, 5.99], [4.192, 2.75, 5.598], [3.351, 9.923, 5.598], [0.414, 6.308, 5.789], [-0.427, 13.481, 5.789], [2.89, 4.861, 6.21], [2.048, 12.034, 6.21], [5.059, 6.233, 5.819], [4.217, 13.406, 5.819], [1.922, 1.857, 6.641], [1.081, 9.03, 6.641], [5.704, 4.172, 7.206], [4.862, 11.345, 7.206], [1.93, 6.823, 7.795], [1.088, 13.996, 7.795], [4.795, 1.151, 7.948], [3.953, 8.324, 7.948], [3.437, 3.334, 8.071], [2.595, 10.507, 8.071], [-0.639, 6.922, 8.001], [-1.481, 14.095, 8.001], [1.049, 4.452, 8.242], [0.208, 11.625, 8.242], [-0.186, 2.312, 8.461], [-1.028, 9.485, 8.461], [3.961, 5.775, 8.833], [3.12, 12.948, 8.833], [2.036, 1.675, 9.486], [1.222, 8.835, 9.461], [6.202, 5.154, 9.882], [5.337, 12.326, 9.874], [4.935, 2.991, 10.136], [4.093, 10.155, 10.084], [2.581, 4.114, 10.294], [1.732, 11.26, 10.24], [6.637, 0.534, 10.326], [5.799, 7.699, 10.293], [1.239, 6.279, 10.386], [0.374, 13.424, 10.324], [4.072, 0.625, 10.507], [3.293, 7.791, 10.559], [0.26, 3.295, 11.031], [-0.567, 10.489, 10.985], [4.132, 5.607, 11.672], [3.176, 12.773, 11.584], [0.92, 1.358, 12.478], [0.302, 8.391, 12.082], [3.207, 2.612, 12.221], [2.41, 9.783, 12.188], [1.694, 4.656, 12.844], [0.896, 11.808, 12.688], [5.535, 1.048, 12.617], [4.946, 8.432, 12.61], [-0.457, 6.016, 12.491], [-1.365, 13.215, 12.43], [5.524, 3.736, 12.799], [4.635, 10.974, 12.638], [2.978, -0.041, 12.807], [2.398, 7.184, 12.871], [5.184, 6.584, 14.582], [8.835, 6.382, 15.029], [7.194, 8.472, 14.459], [5.404, 10.543, 14.743], [10.606, 8.671, 14.766], [8.968, 10.756, 14.675], [7.178, 12.718, 14.734], [5.496, 14.861, 14.65], [10.931, 12.793, 14.344], [9.093, 14.757, 15.082], [7.305, 16.82, 14.618], [7.065, 4.432, 14.66], [10.762, 16.818, 14.79], [10.731, 4.53, 14.388], [5.23, 4.472, 16.732], [8.94, 4.441, 16.792], [6.983, 6.496, 16.805], [5.363, 8.602, 16.714], [10.779, 6.558, 16.801], [8.859, 8.564, 16.789], [7.182, 10.646, 16.77], [5.326, 12.618, 16.718], [10.747, 10.6, 16.776], [9.046, 12.666, 16.776], [7.12, 14.698, 16.828], [5.44, 16.824, 16.75], [10.955, 14.735, 16.826], [9.004, 16.778, 16.844], [5.314, 6.523, 18.804], [8.925, 6.523, 18.804], [7.137, 8.572, 18.804], [5.349, 10.622, 18.804], [10.748, 8.572, 18.804], [8.96, 10.622, 18.804], [7.172, 12.671, 18.804], [5.384, 14.721, 18.804], [10.783, 12.671, 18.804], [8.995, 14.721, 18.804], [7.207, 16.77, 18.804], [7.102, 4.473, 18.804], [10.818, 16.77, 18.804], [10.713, 4.473, 18.804], [5.296, 4.473, 20.749], [8.907, 4.473, 20.749], [7.119, 6.523, 20.749], [5.331, 8.572, 20.749], [10.73, 6.523, 20.749], [8.942, 8.572, 20.749], [7.154, 10.622, 20.749], [5.366, 12.671, 20.749], [10.765, 10.622, 20.749], [8.977, 12.671, 20.749], [7.189, 14.721, 20.749], [5.401, 16.77, 20.749], [10.8, 14.721, 20.749], [9.012, 16.77, 20.749]]}, "structure_relaxed_by_DFT": {"cell_angstrom": [[7.222, 0.0, 0.0], [-1.683, 14.346, 0.0], [0.0, 0.0, 26.249]], "elements": ["W", "W", "Si", "Si", "W", "W", "Si", "Si", "W", "W", "W", "W", "Si", "Si", "W", "W", "W", "W", "Si", "Si", "W", "W", "Si", "Si", "W", "W", "W", "W", "Si", "Si", "W", "W", "W", "W", "Si", "Si", "W", "W", "Si", "Si", "W", "W", "W", "W", "Si", "Si", "W", "W", "W", "W", "Si", "Si", "W", "W", "Si", "Si", "W", "W", "W", "W", "Si", "Si", "W", "W", "Pd", "Pd", "Pd", "Pd", "Pd", "Pd", "Pd", "Pd", "Pd", "Pd", "Pd", "Pd", "Pd", "Pd", "Pd", "Pd", "Pd", "Pd", "Pd", "Pd", "Pd", "Pd", "Pd", "Pd", "Pd", "Pd", "Pd", "Pd", "Pd", "Pd", "Pd", "Pd", "Pd", "Pd", "Pd", "Pd", "Pd", "Pd", "Pd", "Pd", "Pd", "Pd", "Pd", "Pd", "Pd", "Pd", "Pd", "Pd", "Pd", "Pd", "Pd", "Pd", "Pd", "Pd", "Pd", "Pd"], "positions_angstrom": [[3.711, 0.291, 5.5], [2.869, 7.464, 5.5], [0.559, 3.776, 5.663], [-0.282, 10.949, 5.663], [6.443, 1.521, 5.99], [5.602, 8.694, 5.99], [4.192, 2.75, 5.598], [3.351, 9.923, 5.598], [0.414, 6.308, 5.789], [-0.427, 13.481, 5.789], [2.89, 4.861, 6.21], [2.048, 12.034, 6.21], [5.059, 6.233, 5.819], [4.217, 13.406, 5.819], [1.922, 1.857, 6.641], [1.081, 9.03, 6.641], [5.704, 4.172, 7.206], [4.862, 11.345, 7.206], [1.93, 6.823, 7.795], [1.088, 13.996, 7.795], [4.795, 1.151, 7.948], [3.953, 8.324, 7.948], [3.437, 3.334, 8.071], [2.595, 10.507, 8.071], [-0.639, 6.922, 8.001], [-1.481, 14.095, 8.001], [1.049, 4.452, 8.242], [0.208, 11.625, 8.242], [-0.186, 2.312, 8.461], [-1.028, 9.485, 8.461], [3.961, 5.775, 8.833], [3.12, 12.948, 8.833], [2.035, 1.669, 9.469], [1.223, 8.826, 9.464], [6.215, 5.177, 9.894], [5.333, 12.35, 9.887], [4.963, 3.002, 10.146], [4.112, 10.172, 10.088], [2.595, 4.128, 10.301], [1.733, 11.279, 10.244], [6.645, 0.554, 10.349], [5.817, 7.722, 10.311], [1.269, 6.31, 10.397], [0.37, 13.452, 10.334], [4.072, 0.637, 10.53], [3.306, 7.802, 10.554], [0.303, 3.335, 11.068], [-0.555, 10.519, 11.013], [4.165, 5.619, 11.687], [3.187, 12.79, 11.607], [0.945, 1.323, 12.455], [0.321, 8.392, 12.082], [3.18, 2.602, 12.193], [2.407, 9.797, 12.162], [1.71, 4.657, 12.893], [0.911, 11.81, 12.705], [5.528, 1.028, 12.666], [4.928, 8.416, 12.641], [-0.453, 6.006, 12.478], [-1.328, 13.173, 12.426], [5.511, 3.729, 12.805], [4.624, 10.967, 12.659], [3.024, -0.043, 12.871], [2.418, 7.186, 12.895], [5.175, 6.587, 14.571], [8.88, 6.397, 15.028], [7.192, 8.452, 14.424], [5.456, 10.556, 14.725], [10.631, 8.691, 14.77], [8.979, 10.729, 14.673], [7.229, 12.753, 14.737], [5.503, 14.841, 14.617], [10.91, 12.797, 14.344], [9.071, 14.799, 15.132], [7.281, 16.83, 14.582], [7.068, 4.468, 14.649], [10.794, 16.802, 14.802], [10.768, 4.501, 14.364], [5.259, 4.499, 16.725], [8.926, 4.447, 16.779], [7.0, 6.527, 16.776], [5.37, 8.611, 16.709], [10.785, 6.564, 16.797], [8.867, 8.583, 16.764], [7.186, 10.653, 16.768], [5.351, 12.639, 16.687], [10.771, 10.626, 16.75], [9.055, 12.669, 16.77], [7.118, 14.726, 16.827], [5.439, 16.83, 16.732], [10.96, 14.728, 16.819], [9.013, 16.828, 16.82], [5.322, 6.533, 18.77], [8.933, 6.533, 18.77], [7.145, 8.583, 18.77], [5.357, 10.632, 18.77], [10.756, 8.583, 18.77], [8.968, 10.632, 18.77], [7.18, 12.682, 18.77], [5.392, 14.731, 18.77], [10.791, 12.682, 18.77], [9.003, 14.731, 18.77], [7.215, 16.781, 18.77], [7.11, 4.484, 18.77], [10.826, 16.781, 18.77], [10.721, 4.484, 18.77], [5.304, 4.484, 20.716], [8.915, 4.484, 20.716], [7.127, 6.533, 20.716], [5.339, 8.583, 20.716], [10.738, 6.533, 20.716], [8.95, 8.583, 20.716], [7.162, 10.632, 20.716], [5.374, 12.682, 20.716], [10.773, 10.632, 20.716], [8.985, 12.682, 20.716], [7.197, 14.731, 20.716], [5.409, 16.781, 20.716], [10.808, 14.731, 20.716], [9.02, 16.781, 20.716]]}, "work_of_adhesion_is_capped": "The calculated work to part is larger than the metal's own work of cohesion, so the work of adhesion is the latter. The work to part is the interface's, and a margin of under about 0.1 J/m² doesn't settle which would break first.", "notes_on_the_results": {"warnings": ["By PET-MAD's energies of known phases, these two would react, by 0.34 eV an atom. This is their contact before any new phase has grown."]}, "run_times": ["search of a film's placings with PET-MAD (120 atoms): 101 s on 16 vCPUs (AMD EPYC).", "r²SCAN+rVV10 relaxation of a slab, 5 runs (56 to 120 atoms): 97 to 392 s each on 16 vCPUs (AMD EPYC, Intel Xeon)."]}